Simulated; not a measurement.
{"formula": "Ho5Rh3", "space_group": "P6_3/mcm", "property": "orbital make-up of the electronic states", "method": {"name": "r²SCAN, with Löwdin's projections of the states", "program": "our DFT code", "known_error": "In our tests on 61 crystals, our DFT code and VASP agreed within 0.05 eV on a centre and 1 point on a share nine times in ten, but another choice of orbitals often changes a share by 10 to 60% of itself, and typically moves a centre by 0.1 eV, or by 0.3 for an early metal's d and 0.7 for a metal's p."}, "notes": ["Our DFT code projects the states on free atoms' orbitals, made orthogonal by Löwdin's method, and our own script averages over energy, so counts and shares are approximate.", "A shell's centre is the mean energy of the middle 80% of its filled states, over all its element's atoms, and its marks are the means around their 10% and 90% points. Its count includes its share of the bonds, so a formally empty shell has one too.", "Energies are from the Fermi level, and states are counted down to −12 eV, or −17 for Ho 5d. A shell may have gaps between its marks, so its centre is a mean and needn't be a level. Weight in a distant band can pull a mark far out, and the centre too.", "Densities of states are of both spins, and are converged to about 5%, except beside narrow peaks and in dips. Those at the Fermi level are averaged over about 0.1 eV, so beside a steep edge they take in its tail.", "The rest of the states lies in shells that aren't named, such as most elements' outer s, or in no orbital, as between the atoms. Most metals' empty p shells aren't projected on, so their neighbours' counts and shares take in part of that weight.", "The d shell of Ho is wide enough to take in part of the neighbours' states, so its weight in the filled states and at the Fermi level can be too high.", "The remaining notes are on the crystal's structure and ground state.", "A real form can lie above another if it is made at high pressure or temperature. DFT can also misrank two forms, as r²SCAN puts rutile above anatase, and hcp Co above bcc.", "Ho is calculated as trivalent, with its 4f electrons held in the core, so their moment and levels are left out. Its PAW file is pslibrary's, regenerated with an added f projector that was set by agreement with VASP."], "caution": "The crystal's structure or ground state is in some doubt; see the notes after the results.", "structure": {"cell": {"a": 8.17, "c": 6.231}, "sites": [["Ho", "4d", "1/3", "2/3", 0], ["Ho", "6g", 0.2537, 0, 0.25], ["Rh", "6g", 0.6046, 0, 0.25]], "relaxed_in": "r²SCAN", "starting_structure": "a measured one from the Crystallography Open Database"}, "values": {"filled_shells": {"Ho 5d": {"electrons_per_atom": 2.0, "centre_eV": -2.29, "lower_mark_eV": -3.7, "upper_mark_eV": -0.4}, "Rh 4d": {"electrons_per_atom": 8.4, "centre_eV": -2.66, "lower_mark_eV": -3.5, "upper_mark_eV": -1.7}}, "states_at_the_fermi_level_per_eV_per_atom": 0.67, "mean_states_per_eV_per_atom_in_ranges_from_the_fermi_level": {"−1.5 to 0 eV": 0.53, "−0.3 to 0 eV": 0.57, "0 to 0.3 eV": 0.74, "0 to 1.5 eV": 0.97}, "shares_at_the_fermi_level_percent": {"Ho 5d": 68, "Rh 4d": 15, "the rest": 17}, "states_at_the_fermi_level_per_eV_per_atom_of_its_element": {"Ho 5d": 0.73, "Rh 4d": 0.26}}, "ground_state": {"method": "r²SCAN", "program": "our DFT code", "energy_above_hull_meV_per_atom": 35, "magnetic_order_without_4f_moments": "ferromagnetic", "kind_of_order_is_decided_in_this_method": false}, "notes_on_the_results": {"notes": ["Within 1.5 eV of the Fermi level the density of states, per eV and atom and averaged over about 0.1 eV, is highest (1.34) at +1.20 eV. Within 1.5 eV of the Fermi level it is lowest (0.37) at −0.50 eV.", "The remaining notes are on the crystal's structure and ground state.", "The crystal lies 35 meV per atom above another structure of this formula, one built by analogy with a form of Ho₅Ir₃, in space group P4/ncc.", "The magnetic order is undecided, since the lowest states are too close to rank with confidence. DFT often gives a metal weak moments, outside its 4f shells, that the real one lacks, so this one's may not be real. In the real crystal, ordered 4f spins can induce such weak moments, and set their order."]}, "run_times": {"this_property": ["Our DFT code, r²SCAN single point with density of states (16 atoms, 150 k-points, 1,100-point k-mesh for the density of states, spin-polarised): 80 s on 16 vCPUs (AMD EPYC)."]}}